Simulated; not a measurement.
{"formula": "Ti2Se3", "space_group": "R-3", "property": "surface energy and work function", "of": {"face": "(1 0 -1 0)", "termination": "Ti2Se3, with Ti2Se3 at 1.82 Å beneath it as cut"}, "method": {"name": "r²SCAN on a slab", "program": "dft", "known_error": "In our r²SCAN tests on four faces of Fe and Ni, work functions were 0.25 to 1.0 eV too low, and Fe's mean surface energy matched measurement; other magnets' are untested."}, "notes": ["The slab was started in the crystal's magnetic order, and no other was tried at the face.", "The surface stress is rough: in our test on one face of a metal, it went from 0.8 to 1.9 N/m with the mesh and the thickness.", "The moments are sizes, for each element's outermost atoms, however deep those lie. Each is within a sphere whose radius is about 0.4 of its atom's shortest bond, so a change in that bond at the face changes the value by that alone.", "The cut breaks 14.2 Ti–Se (2.57 to 2.62 Å) bonds per nm², for the two new faces together.", "The slab is bare and stoichiometric. A learned potential (PET-OMat) chose its cut and starting positions, from which r²SCAN relaxed it. A reconstruction may have been missed, and no other thickness was tried.", "The remaining notes are on the crystal's structure and ground state.", "Without a U, r²SCAN can turn an insulating sulfide or selenide with moments into a metal, as r²SCAN did GaV₄S₈ in our tests, though most such metals had no gap in HSE06 either.", "r²SCAN can give a metal moments that are too large, or that the real one lacks, and can choose the wrong order."], "caution": "Some of these results are doubtful; see the notes after them.", "values": {"surface_energy_J_per_m2": 0.7, "work_function_eV": 5.0, "tensile_surface_stress_averaged_over_directions_N_per_m": -0.5, "outer_atoms_move_out_from_slab_middle_A": {"Se": {"least": 0.1, "greatest": 1.21}, "Ti": {"least": -0.5, "greatest": -0.27}}, "moment_within_spheres_of_topmost_atoms_μB": {"Ti": {"least": 0.13, "greatest": 0.68}}, "their_moment_within_spheres_in_the_crystal_μB": {"Ti": {"least": 0.04, "greatest": 0.7}}}, "structure": {"cell": {"a": 6.298, "c": 17.931}, "sites": [["Ti", "3a", 0, 0, 0], ["Ti", "3b", 0, 0, 0.5], ["Ti", "6c", 0, 0, 0.163], ["Se", "18f", 0.0007, 0.3375, 0.9181]], "relaxed_in": "r²SCAN", "starting_structure": "a calculated one from the Alexandria database", "slab": {"atoms": 60, "thickness_A": 10.9, "surface_cell": {"a": 6.3, "b": 17.93, "gamma": 90.0}}}, "ground_state": {"method": "r²SCAN", "program": "dft", "energy_above_hull_meV_per_atom": 3, "magnetic_order": "ferromagnetic", "kind_of_order_is_decided_in_this_method": false}, "notes_on_the_results": {"notes": ["Relaxing moves Se atoms by up to 1.9 Å, so the values are of a face that has rearranged, and may no longer end as it was cut.", "The remaining notes are on the crystal's structure and ground state.", "The magnetic order is undecided, since the lowest states are too close to rank with confidence."]}, "run_times": {"this_property": ["The learned potential PET-OMat, first guess at the structure, which DFT may not use (10 atoms): 8 s on 4 vCPUs (Intel Xeon).", "The learned potential PET-OMat, screening and relaxations of candidate slabs, 3 runs (at most 96 atoms): from 57 s (1 face) to 5.3 min (14 faces) on 16 vCPUs (AMD EPYC), summing to 7.5 min.", "r²SCAN relaxation in a fixed cell, 5 runs (spin-polarised, cell with vacuum): from 72 s (20 atoms, 36 k-points, 5 steps) to 16 min (60 atoms, 18 k-points, 9 steps) on 16 vCPUs, summing to 52 min.", "r²SCAN single point, 10 runs (spin-polarised): from 25 s (20 atoms, 81 k-points, cell with vacuum) to 5.7 min (20 atoms, 480 k-points) on 16 vCPUs, summing to 34 min.", "Together these used 25 vCPU-hours.", "These runs were for 5 cuts of its faces together."]}}